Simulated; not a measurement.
{"formula": "NbV3Mo4", "space_group": "P4/mmm", "property": "orbital make-up of the electronic states", "method": {"name": "r²SCAN, with Löwdin's projections of the states", "program": "our DFT code", "known_error": "In our tests on 61 crystals, our DFT code and VASP agreed within 0.05 eV on a centre and 1 point on a share nine times in ten, but another choice of orbitals often changes a share by 10 to 60% of itself, and typically moves a centre by 0.1 eV, or by 0.3 for an early metal's d and 0.7 for a metal's p."}, "notes": ["Our DFT code projects the states on free atoms' orbitals, made orthogonal by Löwdin's method, and our own script averages over energy, so counts and shares are approximate.", "A shell's centre is the mean energy of the middle 80% of its filled states, over all its element's atoms, and its marks are the means around their 10% and 90% points. Its count includes its share of the bonds, so a formally empty shell has one too.", "Energies are from the Fermi level, and states are counted down to −17 eV. A shell may have gaps between its marks, so its centre is a mean and needn't be a level. Weight in a distant band can pull a mark far out, and the centre too.", "Densities of states are of both spins, and are converged to about 5%, except beside narrow peaks and in dips. Those at the Fermi level are averaged over about 0.1 eV, so beside a steep edge they take in its tail.", "The rest of the states lies in shells that aren't named, such as most elements' outer s, or in no orbital, as between the atoms. Most metals' empty p shells aren't projected on, so their neighbours' counts and shares take in part of that weight."], "structure": {"cell": {"a": 4.384, "c": 6.201}, "sites": [["Nb", "1a", 0, 0, 0], ["V", "1b", 0, 0, 0.5], ["V", "1c", 0.5, 0.5, 0], ["V", "1d", 0.5, 0.5, 0.5], ["Mo", "4i", 0, 0.5, 0.2554]], "relaxed_in": "r²SCAN", "starting_structure": "a calculated one from the Alexandria database"}, "values": {"filled_shells": {"Nb 4d": {"electrons_per_atom": 4.3, "centre_eV": -2.29, "lower_mark_eV": -4.0, "upper_mark_eV": -0.6}, "V 3d": {"electrons_per_atom": 3.8, "centre_eV": -1.57, "lower_mark_eV": -3.4, "upper_mark_eV": -0.4}, "Mo 4d": {"electrons_per_atom": 5.3, "centre_eV": -2.11, "lower_mark_eV": -3.8, "upper_mark_eV": -0.6}}, "states_at_the_fermi_level_per_eV_per_atom": 0.6, "mean_states_per_eV_per_atom_in_ranges_from_the_fermi_level": {"−1.5 to 0 eV": 1.35, "−0.3 to 0 eV": 0.91, "0 to 0.3 eV": 0.58, "0 to 1.5 eV": 0.6}, "shares_at_the_fermi_level_percent": {"Mo 4d": 37, "V 3d": 36, "Nb 4d": 7, "the rest": 20}, "states_at_the_fermi_level_per_eV_per_atom_of_its_element": {"Nb 4d": 0.33, "V 3d": 0.58, "Mo 4d": 0.44}}, "ground_state": {"method": "r²SCAN", "program": "our DFT code", "energy_above_hull_meV_per_atom": 28, "magnetic_order": "none"}, "notes_on_the_results": {"notes": ["Within 1.5 eV of the Fermi level the density of states, per eV and atom and averaged over about 0.1 eV, is highest (1.81) at −0.60 eV. Within 1.5 eV of the Fermi level it is lowest (0.46) at +0.70 eV."]}, "run_times": {"this_property": ["Our DFT code, r²SCAN single point with density of states (8 atoms, 384 k-points, 2,475-point k-mesh for the density of states): 14 s on 16 vCPUs (AMD EPYC)."]}}